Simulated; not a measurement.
{"formula": "CaAgVO4", "space_group": "P2_1/m", "property": "refractive index and optical absorption", "method": {"name": "r²SCAN by independent particles, moved to HSE06's gap, without excitons, local fields, phonons or spin–orbit coupling", "program": "dft", "known_error": "In our tests on 54 crystals with direct gaps over 1.2 eV, it missed the refractive index measured below the gap by 3% on average, while Abbe numbers were about a quarter too high, and absorption near the edge was often only half the measured."}, "notes": ["The onsets share the error of HSE06's gap. In our tests on 35 oxides of early transition metals to which it gave over 4 eV, HSE06's gap was always wider than the measured one, mostly an edge of absorption, by 1.0 eV on average.", "Coordinates of k are in the reciprocal axes of the conventional cell.", "The remaining notes are on the crystal's structure and ground state.", "r²SCAN puts Cu's and Ag's filled d levels too high, so such a compound's gap is typically 0.8 to 1.5 eV too narrow, and can close."], "caution": "The crystal's structure or ground state is in some doubt; see the notes after the results.", "structure": {"cell": {"a": 6.078, "b": 5.947, "c": 6.743, "beta": 86.37}, "sites": [["Ag", "2e", -0.0199, 0.25, 0.1204], ["Ca", "2e", 0.6714, 0.25, 0.577], ["V", "2e", 0.1702, 0.25, 0.649], ["O", "2e", 0.0583, 0.25, 0.4244], ["O", "2e", 0.9368, 0.25, 0.8139], ["O", "4f", 0.3438, 0.0265, 0.6649]], "relaxed_in": "r²SCAN", "starting_structure": "a calculated one from the Alexandria database"}, "values": {"refractive_index_at_long_wavelengths": 1.86, "electronic_permittivity": 3.47, "refractive_index_at_589_nm": 1.91, "refractive_index_at_589_nm_by_polarisation": {"along b": 1.86, "at 18° from a": 1.91, "at 14° from c": 1.96}, "birefringence_at_long_wavelengths": 0.082, "birefringence_at_589_nm": 0.097, "abbe_number": 25, "onset_of_direct_absorption_at_1_per_μm_eV": 4.46, "onset_above_band_gap_eV": 0.12, "onset_of_direct_absorption_at_10_per_μm_eV": 4.57, "direct_absorption_at_589_nm_per_μm": 0, "efficiency_of_an_ideal_solar_cell_0.5_μm_thick_by_direct_absorption_percent": 0.0}, "ground_state": {"method": "r²SCAN", "program": "dft", "energy_above_hull_meV_per_atom": 88, "magnetic_order": "none"}, "notes_on_the_results": {"notes": ["Every transition is moved up by 1.24 eV, which makes the least direct gap 4.42 eV, as in HSE06. The band gap in HSE06 is 4.34 eV, and without phonons nothing is absorbed between the two.", "The transition across r²SCAN's least direct gap, at the zone-boundary point k = (0.5, 0, 0), is weak: its Kane energy 2|p|²/m is 0.06 eV, as a mean over polarisations. The first transition at that point whose mean Kane energy is 1 eV or more lies 2.17 eV higher.", "Some polarisation reaches 1 per μm at 4.43 eV, and at 4.60 eV all of them do, a spread of 0.18 eV. The first polarisation lies at 40° from c and the last at 27° from a, 81° apart.", "Up to 11 eV, the mean ε₂, smoothed by 0.1 eV, has peaks of 3.7 at 5.4 eV, 4.0 at 6.9 eV and 5.5 at 8.9 eV.", "The remaining notes are on the crystal's structure and ground state.", "The crystal lies 88 meV per atom above another structure of this formula, in space group Pnma."]}, "run_times": {"this_property": ["HSE06 single point with band energies (14 atoms, 24 k-points, bands at 6 k-points): 18 s on 16 vCPUs (AMD EPYC).", "r²SCAN single point with independent-particle optics (14 atoms, 72 k-points, 36-point k-mesh for the optics, 135 bands, k·p interpolation between the k-points): 88 s on 4 vCPUs (AMD EPYC).", "r²SCAN single point with independent-particle optics (14 atoms, 72 k-points, 1 k-point for the optics, 45 empty bands): 31 s on 4 vCPUs (AMD EPYC).", "Together these used 13 vCPU-minutes."]}}